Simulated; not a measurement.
{"formula": "Ba2AsBr", "space_group": "R-3m", "property": "effective masses", "method": {"name": "r²SCAN+rVV10 without spin–orbit coupling or phonons, as the bare bands' conductivity masses, averaged over each edge's carriers at 300 K", "program": "The DFT code and BoltzTraP2 26.3.1", "known_error": "We have no test on bands as narrow as its holes', whose masses depend strongly on the functional, and whose real carriers often hop as small polarons, while in our tests the electrons' masses of 12 semiconductors were 8% off HSE06's."}, "notes": ["A carrier's mass is the harmonic mean over directions.", "The distance to the next band is the least at one k-point, among the states within 0.1 eV of the edge.", "Coordinates of k are in the reciprocal axes of the conventional cell.", "The remaining notes are on the crystal's structure and ground state.", "The gap in r²SCAN+rVV10 is typically 20 to 30% too narrow, by our tests."], "structure": {"cell": {"a": 4.759, "c": 23.277}, "sites": [["Ba", "6c", 0, 0, 0.2599], ["As", "3a", 0, 0, 0], ["Br", "3b", 0, 0, 0.5]], "relaxed_in": "r²SCAN+rVV10", "starting_structure": "a calculated one, made by putting other elements into a structure from the Materials Project or the Crystallography Open Database and relaxing it with the learned potential PET-OMat"}, "values": {"electron_mass_mₑ": 0.45, "electron_masses_by_direction_mₑ": {"in the ab plane": 0.46, "along c": 0.44}, "electron_density_of_states_mass_mₑ": 1.1, "effective_density_of_conduction_states_at_300_K_per_cm3": 2.9e+19, "conduction_bottom_at": "zone-boundary point k = (0, 0.5, 1)", "distance_to_the_next_conduction_band_eV": 2.02, "hole_mass_mₑ": 3.1, "hole_masses_by_direction_mₑ": {"in the ab plane": 2.4, "along c": 8.5}, "hole_density_of_states_mass_mₑ": 9.6, "effective_density_of_valence_states_at_300_K_per_cm3": 7.4e+20, "valence_top_at": "zone-boundary point k = (0, 0.5, 1)", "distance_to_the_next_valence_band_eV": 0.0}, "ground_state": {"method": "r²SCAN+rVV10", "program": "dft", "energy_above_hull_meV_per_atom": 0, "magnetic_order": "none"}, "run_times": {"this_property": ["r²SCAN+rVV10 single point with band energies, 4 runs (4 atoms, 64 k-points): from 2 s (bands at 1 k-point) to 9 s (bands at 258 k-points) on 4 vCPUs (AMD EPYC), summing to 25 s.", "r²SCAN+rVV10 single point with band energies, 3 runs (4 atoms, 64 k-points): from 7 s (bands at 278 k-points) to 11 s (bands at 320 k-points) on 16 vCPUs (AMD EPYC), summing to 27 s.", "BoltzTraP2, band interpolation and Boltzmann transport (4 atoms, 3 bands, 663 irreducible k-points): 31 s on 4 vCPUs (AMD EPYC).", "Together these used 11 vCPU-minutes."]}}